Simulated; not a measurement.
{"formula": "WMo2Se2S4", "space_group": "P3m1", "property": "phonon spectrum", "method": {"name": "harmonic phonons by finite displacements in r²SCAN+rVV10", "program": "Our DFT code for the forces and phonopy 4.13 for the interpolation, with our own scripts for the force constants and sums", "known_error": "In our tests of r²SCAN, 11 of 136 crystals with a measured structure had an imaginary mode, and in 7 crystals whose lowest mode was at 20i to 73i cm⁻¹, VASP's lay within 9 cm⁻¹ of it."}, "notes": ["The force constants are from frozen waves at 8 distinct wavevectors, on a superlattice that is at least 11 Å across.", "The LO–TO splitting is from Born charges and ε∞ found by perturbation theory in our DFT code with r²SCAN.", "The zone's boundary is listed only where a wave doubles the cell.", "The dispersion's lines are in the reciprocal axes of the conventional cell, and run from Γ up to the wave that doubles the primitive cell. A point with * is interpolated, which is least sure for the lowest branches, and can make a real mode imaginary. At ζ = 0 the longitudinal modes have their shift for that direction.", "A negative frequency is an imaginary one.", "The values leave out spin–orbit coupling."], "caution": "Some of these results are doubtful; see the notes after them.", "structure": {"cell": {"a": 3.212, "c": 19.619}, "sites": [["W", "1a", 0, 0, 0], ["Mo", "1a", 0, 0, 0.3461], ["Mo", "1b", "1/3", "2/3", 0.6725], ["Se", "1a", 0, 0, 0.5864], ["Se", "1a", 0, 0, 0.7587], ["S", "1b", "1/3", "2/3", 0.0789], ["S", "1b", "1/3", "2/3", 0.2674], ["S", "1b", "1/3", "2/3", 0.4248], ["S", "1b", "1/3", "2/3", 0.921]], "relaxed_in": "r²SCAN+rVV10", "starting_structure": "a calculated one from the Alexandria database"}, "values": {"has_imaginary_modes": true, "most_imaginary_frequency_cm-1": -11, "most_imaginary_at": "A", "highest_frequency_cm-1": 466, "optical_frequencies_at_gamma_cm-1": [5, 5, 23, 23, 35, 41, 172, 172, 248, 281, 281, 292, 292, 294, 294, 349, 349, 362, 377, 377, 410, 421, 433, 466], "frequencies_at_zone_boundary_cm-1": {"A": [-11, -11, 14, 14, 19, 21, 21, 24, 45, 172, 172, 248, 281, 281, 292, 292, 294, 294, 349, 349, 362, 377, 377, 410, 421, 433, 466], "M": [118, 128, 141, 149, 155, 163, 172, 173, 192, 216, 232, 235, 294, 301, 309, 310, 317, 326, 335, 340, 352, 356, 365, 367, 379, 402, 405], "L": [118, 128, 141, 149, 155, 163, 172, 173, 192, 216, 232, 235, 294, 301, 309, 310, 317, 326, 335, 340, 352, 356, 365, 367, 379, 402, 405]}, "dispersion_cm-1": {"(ζ, 0, 0)": {"ζ = 0": [0, 0, 0, 5, 5, 23, 23, 35, 41, 172, 172, 248, 281, 281, 292, 292, 294, 296, 349, 349, 362, 377, 378, 410, 421, 433, 466], "ζ = 1/4*": [78, 79, 94, 94, 97, 114, 137, 140, 173, 182, 209, 228, 291, 298, 305, 306, 321, 331, 336, 343, 351, 355, 368, 389, 408, 412, 418], "ζ = 1/2": [118, 128, 141, 149, 155, 163, 172, 173, 192, 216, 232, 235, 294, 301, 309, 310, 317, 326, 335, 340, 352, 356, 365, 367, 379, 402, 405]}, "(ζ, ζ, 0)": {"ζ = 0": [0, 0, 0, 5, 5, 23, 23, 35, 41, 172, 172, 248, 281, 281, 292, 292, 294, 296, 349, 349, 362, 377, 378, 410, 421, 433, 466], "ζ = 1/3": [130, 140, 148, 152, 174, 180, 182, 184, 205, 217, 219, 234, 287, 304, 313, 320, 329, 333, 336, 347, 348, 353, 355, 359, 369, 389, 394], "ζ = 1/2": [118, 128, 141, 149, 155, 163, 172, 173, 192, 216, 232, 235, 294, 301, 309, 310, 317, 326, 335, 340, 352, 356, 365, 367, 379, 402, 405]}, "(0, 0, ζ)": {"ζ = 0": [0, 0, 0, 5, 5, 23, 23, 35, 41, 172, 172, 248, 281, 281, 292, 292, 294, 294, 349, 349, 362, 377, 377, 410, 421, 433, 466], "ζ = 1/4*": [-9, -9, 11, 11, 11, 22, 22, 31, 43, 172, 172, 248, 281, 281, 292, 292, 294, 294, 349, 349, 362, 377, 377, 410, 421, 433, 466], "ζ = 1/2": [-11, -11, 14, 14, 19, 21, 21, 24, 45, 172, 172, 248, 281, 281, 292, 292, 294, 294, 349, 349, 362, 377, 377, 410, 421, 433, 466]}}, "density_of_states": {"bin_width_cm-1": 25, "percent_of_modes": [0, 1, 2, 3, 5, 9, 8, 5, 7, 3, 0, 6, 12, 14, 12, 4, 7, 1, 0], "percent_imaginary": "<0.1"}, "mean_frequency_cm-1": null, "zero_point_energy_meV_per_atom": null, "vibrational_entropy_J_per_K_mol_atoms": null, "isochoric_heat_capacity_J_per_K_mol_atoms": null}, "ground_state": {"method": "r²SCAN+rVV10", "program": "our DFT code", "energy_above_hull_meV_per_atom": 20, "magnetic_order": "none"}, "notes_on_the_results": {"notes": ["There are imaginary modes at 1 of the 8 wavevectors that were calculated. The lowest calculated mode is 11i cm⁻¹ at A. It has 31% of its kinetic energy on Mo, 29% on W, 24% on S and 16% on Se, and moves the atoms mostly perpendicular to c. So the crystal would probably distort at 0 K, unless zero-point motion prevents it. Heat can make such a structure stable, which harmonic phonons can't show.", "The optical frequencies at Γ are without the shift of the longitudinal modes, which takes none above the highest.", "The sums over the modes don't count as values, since they need every mode to be real. With every imaginary mode taken as a real one of the same size, the sums over the zone give a mean frequency of 260 cm⁻¹, a zero-point energy of 48.4 meV per atom, and at 298 K an entropy of 24.0 and a heat capacity of 21.6 J/(K·mol of atoms). The lowest gap in the spectrum runs from 248 to 281 cm⁻¹.", "The remaining notes are on the crystal's structure and ground state.", "At its size, the gap in r²SCAN+rVV10 is typically 20 to 40% too narrow, by our tests, and can be under half the real one."]}, "run_times": {"this_property": ["Our DFT code, r²SCAN+rVV10 single point, 107 runs: from 33 s (9 atoms, 648 k-points) to 5.6 min (54 atoms, 108 k-points) on 16 vCPUs, summing to 3.2 h.", "Our DFT code, r²SCAN DFPT permittivity and Born charges with their ground state (9 atoms, 200 k-points, further k-points of its own for the field's response): 27 s on 16 vCPUs (AMD EPYC).", "phonopy, phonon spectrum and thermal properties from given force constants (9 atoms): 3 s on 4 vCPUs (AMD EPYC).", "phonopy, phonon density of states from given force constants (9 atoms): 2 s on 4 vCPUs (AMD EPYC).", "phonopy, phonon dispersion from given force constants (9 atoms): 1 s on 4 vCPUs (AMD EPYC).", "Together these used 52 vCPU-hours."]}}